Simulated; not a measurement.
{"formula": "C4H8CdO6", "space_group": "P2_1/c", "property": "refractive index and optical absorption", "method": {"name": "r²SCAN+rVV10 by independent particles, moved to HSE06's gap, without excitons, local fields, phonons or spin–orbit coupling", "program": "dft", "known_error": "In our tests on 54 crystals with direct gaps over 1.2 eV, it missed the refractive index measured below the gap by 3% on average, while Abbe numbers were about a quarter too high, and absorption near the edge was often only half the measured."}, "notes": ["Local fields would lower the index and the absorption most for light polarised perpendicular to its layers. In our tests on four layered semiconductors, that index less the one within the layers was 0.2 to 0.6 too high, so a large birefringence may be half the real one, and a small one many times too small or of the wrong sign.", "The onsets share the error of HSE06's gap. In our tests on 19 crystals other than halides to which it gave over 6 eV, HSE06 missed the measured gap, mostly an edge of absorption, by 0.65 eV on average, and was usually too narrow.", "The remaining notes are on the crystal's structure and ground state.", "The gap in r²SCAN+rVV10 is typically 20 to 30% too narrow, by our tests."], "caution": "The crystal's structure or ground state is in some doubt; see the notes after the results.", "structure": {"cell": {"a": 7.104, "b": 14.671, "c": 7.925, "beta": 126.21}, "sites": [["Cd", "4e", 0.1012, 0.1971, 0.094], ["H", "4e", 0.0451, 0.5044, 0.199], ["H", "4e", 0.2299, 0.6597, 0.8281], ["H", "4e", 0.2526, 0.5738, 0.7256], ["H", "4e", 0.2638, 0.5687, 0.4076], ["H", "4e", 0.2907, 0.497, 0.0563], ["H", "4e", 0.406, 0.0595, 0.791], ["H", "4e", 0.4475, 0.1923, 0.941], ["H", "4e", 0.5462, 0.21, 0.8107], ["C", "4e", 0.0775, 0.6387, 0.12], ["C", "4e", 0.1856, 0.5523, 0.2444], ["C", "4e", 0.3613, 0.5082, 0.2199], ["C", "4e", 0.4169, 0.0621, 0.1857], ["O", "4e", 0.0293, 0.1915, 0.3345], ["O", "4e", 0.0899, 0.6586, -0.0269], ["O", "4e", 0.2381, 0.6414, 0.7141], ["O", "4e", 0.2755, 0.0398, 0.2258], ["O", "4e", 0.3765, 0.1297, 0.0695], ["O", "4e", 0.4574, 0.2375, 0.8552]], "relaxed_in": "r²SCAN+rVV10", "starting_structure": "a measured one from the Crystallography Open Database"}, "values": {"refractive_index_at_long_wavelengths": 1.62, "electronic_permittivity": 2.63, "refractive_index_at_589_nm": 1.64, "refractive_index_at_589_nm_by_polarisation": {"at 57° from a": 1.57, "along b": 1.64, "at 21° from c": 1.7}, "birefringence_at_long_wavelengths": 0.124, "birefringence_at_589_nm": 0.13, "abbe_number": 59, "onset_of_direct_absorption_at_1_per_μm_eV": 6.76, "onset_above_band_gap_eV": 0.43, "onset_of_direct_absorption_at_10_per_μm_eV": 7.19, "direct_absorption_at_589_nm_per_μm": 0, "efficiency_of_an_ideal_solar_cell_0.5_μm_thick_by_direct_absorption_percent": 0.0}, "ground_state": {"method": "r²SCAN+rVV10", "program": "dft", "energy_above_hull_meV_per_atom": 70, "magnetic_order": "none"}, "notes_on_the_results": {"notes": ["Every transition is moved up by 1.29 eV, which makes the least direct gap 6.33 eV, as in HSE06. That is also its band gap.", "The transition across r²SCAN+rVV10's least direct gap, at Γ, is forbidden or nearly so: its Kane energy 2|p|²/m is under 0.01 eV. The first transition at that point whose mean Kane energy is 1 eV or more lies 1.07 eV higher.", "Direct absorption that is under 1 per μm, but can still matter in a thick piece, begins at the least direct gap of 6.33 eV.", "Some polarisation reaches 1 per μm at 6.67 eV, and at 6.93 eV all of them do, a spread of 0.26 eV. The first polarisation lies along b and the last at 62° from c, 90° apart.", "Up to 13 eV, the mean ε₂, smoothed by 0.1 eV, has peaks of 2.9 at 8.0 eV and 2.0 at 10.1 eV.", "The remaining notes are on the crystal's structure and ground state.", "The crystal's relaxation moved far from the starting structure.", "Its volume ends 8% smaller than in the measured structure from which it began. The calculation leaves out thermal and zero-point expansion."]}, "run_times": {"this_property": ["HSE06 single point with band energies (76 atoms, 10 k-points, bands at 6 k-points): 27 s on 32 vCPUs (AMD EPYC).", "r²SCAN+rVV10 single point with independent-particle optics (76 atoms, 24 k-points, 12-point k-mesh for the optics, 331 bands, k·p interpolation between the k-points): 64 s on 16 vCPUs (AMD EPYC).", "r²SCAN+rVV10 single point with independent-particle optics (76 atoms, 24 k-points, 1 k-point for the optics, 118 empty bands): 47 s on 16 vCPUs (AMD EPYC).", "Together these used 44 vCPU-minutes."]}}